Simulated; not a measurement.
{"formula": "YSc7", "space_group": "Fm-3m", "property": "altermagnetism and spin splitting", "method": {"name": "r²SCAN", "program": "dft", "known_error": "Its classing of a given order agreed with a second analysis for all 137 antiferromagnets in our tests, so it is as sure as the calculated order and structure."}, "notes": ["The remaining notes are on the crystal's structure and ground state.", "r²SCAN can give a metal moments that are too large, or that the real one lacks, and can choose the wrong order."], "caution": "The crystal's structure or ground state is in some doubt; see the notes after the results.", "structure": {"cell": {"a": 9.443}, "sites": [["Y", "4a", 0, 0, 0], ["Sc", "4b", 0.5, 0.5, 0.5], ["Sc", "24d", 0, 0.25, 0.25]], "relaxed_in": "r²SCAN", "starting_structure": "a calculated one from the Alexandria database"}, "values": {"is_altermagnet": false, "largest_spin_moment_within_a_sphere_μB": 0.58}, "ground_state": {"method": "r²SCAN", "program": "dft", "energy_above_hull_meV_per_atom": 90, "magnetic_order": "antiferromagnetic"}, "notes_on_the_results": {"notes": ["In the calculated order, spins are opposed in 1/3 of the Sc1–Sc2 pairs at 3.34 Å and in 1/3 of the Sc2–Sc2 pairs at 3.34 Å. An element's sites are numbered as they come in the structure. The real crystal's pattern can be another.", "It isn't an altermagnet, since a translation takes one spin's atoms to the other's, which makes the two spins' bands the same at every k-point. None of the orders that were searched is one.", "The remaining notes are on the crystal's structure and ground state.", "Another structure of this formula, one from Alexandria in space group Immm, lies 38 meV per atom below the crystal.", "In its magnetic order, a distortion strains the crystal by up to 2.7% and shifts atoms by up to 0.04 Å, which is averaged out in the structure that is given."]}}